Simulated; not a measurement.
{"formula": "Ni6BP2", "space_group": "P-62m", "property": "optical response and colour of a metal", "method": {"name": "r²SCAN", "program": "dft", "known_error": "In our tests on 21 metals, its reflectance near 633 nm missed the measured one by 4 percentage points in the median, but by 19 to 28 in copper, TiN and AuAl₂, and in an earlier test by 38 in VN."}, "notes": ["The spectrum is that of independent particles, without local fields or spin–orbit coupling. The free electrons' damping isn't calculated, but taken as 0.1 eV. The transitions between bands are smeared by 0.1 eV, and their lifetimes, which would smooth peaks and dips, are left out.", "A reflectance is a flat surface's at normal incidence, and the colour is that of its mirror reflection in daylight. They and ε are means over polarisations. The film is free-standing and has that mean ε, and the sunlight is AM1.5G. The sphere is far smaller than the wavelength, and a value for a range is a mean over photon energy.", "The lowest plasmon is taken as the first energy at which ε₁ rises through zero with an ε₂ under 2, or under 5 if that zero is sharp. The strongest peak of energy loss can lie far higher. Over 8 eV ε₁ often grazes zero, so the plasmon can be many eV wide, and another zero could have counted. Its energy hasn't been tested against measurement."], "values": {"unscreened_plasma_energy_of_free_electrons_eV": 3.81, "least_unscreened_plasma_energy_over_polarisations_eV": 3.14, "polarisation_of_plasmon_and_onset": "across c", "lowest_plasmon_eV": 22.53, "interband_onset_eV": null, "reflectance_percent": {"450 nm": 56, "550 nm": 55, "633 nm": 53, "650 nm": 53}, "permittivity_at_633_nm": {"ε1": 5.5, "ε2": 23}, "interband_ε2": {"0.5 eV": 8.9, "0.75 eV": 27, "1 eV": 32, "1.25 eV": 33, "1.5 eV": 26, "2 eV": 23, "3 eV": 14, "5 eV": 8.0}, "colour_CIELAB": {"L*": 78, "a*": -1, "b*": -1, "C*": 1}, "sunlight_absorbed_by_an_opaque_piece_percent": 45, "daylight_through_a_10_nm_film_percent": 19, "width_of_hyperbolic_range_eV": 0.0, "absorption_of_a_small_sphere_in_water_um2_per_um3": {"400 to 700 nm": 13, "700 to 1350 nm": 4.3}, "mean_interband_ε2_from_800_to_2500_nm": 27}, "structure": {"cell": {"a": 5.755, "c": 3.131}, "sites": [["Ni", "3f", 0.3902, 0, 0], ["Ni", "3g", 0.7495, 0, 0.5], ["B", "1a", 0, 0, 0], ["P", "2d", "1/3", "2/3", 0.5]], "relaxed_in": "r²SCAN", "starting_structure": "a guess, made by putting other elements into another crystal's structure, and relaxing or resizing it with learned potentials"}, "ground_state": {"method": "r²SCAN", "program": "dft", "energy_above_hull_meV_per_atom": 0, "magnetic_order": "none"}, "notes_on_the_results": {"notes": ["The free electrons' plasma energy is 3.81 eV (4.1 across c and 3.1 along c). The plasmon is given for light polarised across c, where the crystal conducts best. That polarisation's ε₁ first rises through zero at 0.61 eV, but with an ε₂ of 20 that is too damped to count as a plasmon. The lowest zero that is sharp, or has little loss, is the plasmon at 22.53 eV.", "Up to 8 eV, the mean ε₂ of the transitions between bands has a local peak of 33 at 1.1 eV. For light polarised across c, the ε₂ of the transitions between bands is already over 1 at 0.3 eV, the lowest energy that is looked at, so no onset is given. A clear window, in which it stays under 1 just above the plasmon, is looked for only where the plasmon lies under 5 eV.", "The absorption of a small sphere of it in water has no strong, clear peak between 0.5 and 5 eV, but rises to 50 μm² per μm³ by 5 eV. The sphere's plasmon needs ε₁ near −3.5 and a small ε₂.", "From 3.39 eV to 3.95 eV, ε₁ is negative for one polarisation and positive for another, and that is the widest of several such stretches. But to count as hyperbolic it has to be larger in size than ε₂ in both, and no such range is 0.05 eV wide. Within that stretch it comes nearest at 3.80 eV, where ε is −1.2 + 9.8i across c and 1.2 + 10i along c."]}, "run_times": {"this_property": ["r²SCAN single point with independent-particle optics (9 atoms, 896 k-points, 61 empty bands): 57 min on 4 vCPUs (AMD EPYC)."]}}